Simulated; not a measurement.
{"formula": "Ag5ZnSb", "space_group": "P4/mmm", "property": "relaxed structure and formation energy", "method": {"name": "r²SCAN", "program": "dft", "known_error": "On alloys and other crystals with few anions or none in our tests, it missed measured formation enthalpies by 0.05 eV per atom and volumes by 1.5% on average. Its competing phases and elements may have used any of our builds. Put on one zero, their energies agreed within 0.13 meV per atom in nine of ten, but about one magnetic run in fifty ended in another state."}, "notes": ["A learned potential took the relaxation's first steps, and DFT finished it. No distortion of lower symmetry was looked for, except any that an order of spins or orbitals brings, so the crystal may be unstable against one.", "The values with spin–orbit coupling rest on a further run, with no atom moved. All the others leave it out.", "The hull is built from a list of measured and predicted phases of these elements, in the same method. Most of those were relaxed by a learned potential and then loosely by DFT, which in a few left the potential's cell as it was.", "In our tests the cohesive energies of 22 transition metals missed by 0.4 eV per atom on average, and a compound carries its elements' errors in proportion.", "The states at the Fermi level are averaged over about 0.1 eV.", "A label such as Ag1 counts that element's sites, in the structure's order.", "The formation energy is relative to fcc Ag, hcp Zn and rhombohedral Sb.", "Our list of phases has no other structure of this formula, so none was compared."], "structure": {"cell": {"a": 4.062, "c": 8.164}, "sites": [["Ag", "1a", 0, 0, 0], ["Ag", "4i", 0, 0.5, 0.2453], ["Zn", "1c", 0.5, 0.5, 0], ["Sb", "1b", 0, 0, 0.5]], "relaxed_in": "r²SCAN", "before_relaxation": {"source": "a calculated one from the Alexandria database", "space_group": "P4/mmm", "cell": {"a": 4.241, "c": 7.774}, "sites": [["Ag", "1a", 0, 0, 0], ["Ag", "4i", 0, 0.5, 0.2482], ["Zn", "1c", 0.5, 0.5, 0], ["Sb", "1b", 0, 0, 0.5]]}}, "values": {"formation_energy_eV_per_atom": 0.09, "energy_above_hull_meV_per_atom": 118, "cohesive_energy_eV_per_atom": 2.53, "band_gap_eV": 0.0, "states_at_fermi_level_per_eV_per_atom": 0.36, "unenhanced_sommerfeld_coefficient_mJ_per_K2_per_mol_of_atoms": 0.85, "density_g_per_cm3": 8.96, "volume_Å3_per_atom": 19.24, "magnetic_order": "none", "formation_energy_with_spin_orbit_eV_per_atom": 0.09, "band_gap_with_spin_orbit_eV": 0.0, "states_at_fermi_level_with_spin_orbit_per_eV_per_atom": 0.36, "dimensions_of_bonding": 3, "is_polar": false, "nearest_neighbours_Å": {"Ag–Ag": 2.85, "Ag–Zn": 2.85, "Ag–Sb": 2.91}, "neighbours": {"Ag1": "8 Ag at 2.85 Å and 4 Zn at 2.87 Å [cuboctahedron]", "Ag2": "6 Ag (2 at 2.85 and 4 at 2.87 Å), 2 Zn at 2.85 Å and 2 Sb at 2.91 Å", "Zn": "12 Ag (8 at 2.85 and 4 at 2.87 Å) [cuboctahedron]", "Sb": "8 Ag at 2.91 Å"}, "lowest_mixture_of_other_formulas": [{"formula": "Ag", "share_of_atoms": 0.571}, {"formula": "Ag2Zn", "space_group": "P-62m", "share_of_atoms": 0.214, "formation_energy_eV_per_atom": -0.038, "structure_is_from": "Alexandria"}, {"formula": "ZnSb2", "space_group": "P2_1/c", "share_of_atoms": 0.214, "formation_energy_eV_per_atom": -0.097, "structure_is_by_analogy": true}], "energy_above_that_mixture_meV_per_atom": 118}, "notes_on_the_results": {"notes": ["No lower state came from starting with parallel or opposed spins."]}, "run_times": {"relaxation_and_ground_state": ["The learned potential PET-MAD, first guess at the structure, which DFT may not use (7 atoms): 11 s on 4 vCPUs (AMD EPYC).", "r²SCAN single point, 11 runs: from 6 s (7 atoms, 216 k-points, light settings) to 46 s (14 atoms, 144 k-points, spin-polarised, light settings) on 4 vCPUs, summing to 3.2 min.", "r²SCAN single point (14 atoms, 144 k-points, spin-polarised, light settings): 12 s on 16 vCPUs (Intel Xeon).", "r²SCAN relaxation (7 atoms, 294 k-points, 6 steps): 23 s on 4 vCPUs (Intel Xeon).", "r²SCAN single point with band energies (7 atoms, 384 k-points, bands at 160 k-points): 14 s on 4 vCPUs (AMD EPYC).", "r²SCAN single point with density of states (7 atoms, 128 k-points, 1,024-point k-mesh for the density of states): 12 s on 4 vCPUs (AMD EPYC).", "r²SCAN+SOC single point with density of states (7 atoms, 128 k-points, 1,024-point k-mesh for the density of states): 27 s on 16 vCPUs (Intel Xeon).", "Together these used 27 vCPU-minutes."]}}